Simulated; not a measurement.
{"formula": "PtAs2", "space_group": "Pa-3", "property": "band gap", "method": {"name": "HSE06, without phonons or spin–orbit coupling, but for the values that name the coupling", "program": "dft", "known_error": "In our tests on nine compounds of Pd, Pt or Ir without moments, none an oxide, fluoride or chloride, HSE06 missed the measured gap by 0.3 eV on average, either way."}, "notes": ["HSE06's band edges were sought on its k-mesh, at points where the ground state's bands lie at or near their edges, and where its own levels pointed to a narrower gap. So a place that symmetry doesn't fix is usually taken from those bands, and is only rough.", "The change that spin–orbit coupling makes to the gap is from HSE06 made self-consistent with it.", "Coordinates of k are in the reciprocal axes of the conventional cell."], "structure": {"cell": {"a": 6.009}, "sites": [["Pt", "4a", 0, 0, 0], ["As", "8c", 0.384, 0.384, 0.384]], "relaxed_in": "r²SCAN", "starting_structure": "a measured one from the Crystallography Open Database"}, "values": {"band_gap_eV": 0.62, "gap_type": "indirect", "valence_top_at": "near k = (0.37, 0.37, 0)", "conduction_bottom_at": "R", "least_direct_gap_eV": 1.43, "least_direct_gap_at": "R", "band_gap_with_spin_orbit_eV": 0.64, "least_direct_gap_with_spin_orbit_eV": 1.36}, "measured": ["Measured: band gap 0.8 eV (polycrystal, thermal gap, approximate, sintered sample, from 700-1000 K data, resistivity vs temperature)."], "ground_state": {"method": "r²SCAN", "program": "dft", "energy_above_hull_meV_per_atom": 0, "band_gap_eV": 0.36, "band_gap_with_spin_orbit_eV": 0.38, "magnetic_order": "none"}, "run_times": {"this_property": ["HSE06 single point with band energies, 2 runs (12 atoms): 36 s (3×3×3 k-mesh, bands at 2 k-points) and 2.5 min (5×5×5 k-mesh, bands at 3 k-points) on 16 vCPUs (AMD EPYC).", "HSE06+SOC single point with band energies (12 atoms, 3×3×3 k-mesh, bands at 2 k-points): 94 s on 32 vCPUs (AMD EPYC).", "Together these used 99 vCPU-minutes."]}}